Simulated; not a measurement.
{"property": "how strain changes a hop's barrier", "host": "rhombohedral LaAlO3", "formula": "LaAlO3", "defect": "an interstitial Ar", "symbol": "Ar_i", "method": "Plane-wave PAW DFT, in a supercell of 160 sites with one k-point away from Γ, Gaussian smearing of 0.01 eV and no symmetry, at 0 K and without vibrations, dispersion or spin–orbit coupling. The starts are the lowest form and the highest saddle of the lowest path for long-range travel that a search with elastic bands had found in r²SCAN, without strain and with an older build. r²SCAN relaxed the atoms to 0.005 eV/Å without strain, and to 0.01 at each strain of the series. The saddle, to twice those forces, came from a minimum-mode search that tested its curvature and order once but not its ends, and was mostly followed by relaxations across that mode and our own Newton steps along it. HSE06 and PBEsol each moved the atoms again, without strain. Each method has its own lattice and elastic constants, and its cutoff's middle is 570 eV in r²SCAN, 510 eV in HSE06 and 510 eV in PBEsol. Each relaxed cell was searched for lower electronic states. A strained one starts from the unstrained structure and magnetic order, so another form may come lower under strain. Dipoles come from the stress less the perfect supercell's, averaged over the defect's own symmetry.", "known_error": "This kind missed its check against measurements. The main methods missed five measured migration volumes, all small, by 93% of their mean size on average. Only one was in a host with a gap, germanium, where r²SCAN has the right sign but over twice the size. No saddle's anisotropy was checked. A migration volume can depend on the supercell's size, mostly in oxides and Ge. In r²SCAN a larger supercell changed 13 of 77 migration volumes by over 10% and 0.5 Å³, with a median of 19% among those. Ten of them were among the 32 in oxides, and two among the five in Ge.", "definitions": "Strain and stress are positive in tension. The conventional cell's a lies along x and its b in the plane of x and y, and tensors are listed as xx, yy, zz, yz, xz and xy. The elastic dipole is minus the formation energy's slope in the strain, with the atoms' chemical potentials fixed. The relaxation volume is that energy's slope in the pressure, where 1 Å³ is 6.24 meV/GPa. It's the crystal's change of volume at a fixed number of sites. An atom's listed neighbours are only its nearest, and may leave out bonds that are over about a tenth longer. The barrier is the saddle's energy over the lowest form's, which needn't lie beside it, and leaves out the defect's formation. The migration dipole is the saddle's less the mean over the lowest form's orientations, and a positive migration volume means that pressure raises the barrier. Under biaxial strain the crystal is a film on the named plane with a free face, and under uniaxial stress a bar along the named direction with free sides, both by linear elasticity. Slopes are for the printed orientation under each equivalent plane or direction. The series takes at each sign the one that lowers the energy most, as if the defect could turn, and does so for the form and the saddle separately, so it gives the easiest copy of this hop, which needn't be enough for long-range travel. The barrier's slopes hold only while a strain splits the lowest form's orientations by less than kT.", "notes": ["This host's stress is far from linear in a strain of 1%, so its elastic constants, and the volumes and slopes that rest on them, are rough.", "Another path's top lay within 0.15 eV of this saddle, and could come lower under strain.", "This charge needn't be the stable one at a given Fermi level.", "At a biaxial strain of +1% in r²SCAN, the lowest form may have changed its form, as an atom moved 0.47 Å.", "At a biaxial strain of +2% in r²SCAN, the lowest form may have changed its form, as an atom moved 0.67 Å.", "At a uniaxial strain of -1% in r²SCAN, the lowest form may have changed its form, as an atom moved 0.36 Å.", "The series has no value for the lowest form at a biaxial strain of -2% and a biaxial strain of -1%, since the whole supercell distorted, so the strained host may not be stable around it.", "At a uniaxial strain of -1% in r²SCAN, the saddle may have changed its form, as its energy is 17 meV higher than the stresses account for.", "At a uniaxial strain of +1% in r²SCAN, the saddle may have changed its form, as its energy is 18 meV higher than the stresses account for.", "The series has no value for the saddle at a biaxial strain of -2%, since the whole supercell distorted, so the strained host may not be stable around it."], "host_crystal": {"space_group": "R-3c", "a_b_c_Å": {"r²SCAN": [5.369, 5.369, 13.111], "HSE06": [5.359, 5.359, 13.07], "PBEsol": [5.354, 5.354, 13.05]}, "volume_per_atom_Å3": {"r²SCAN": 10.91, "HSE06": 10.83, "PBEsol": 10.8}, "bulk_modulus_GPa": {"r²SCAN": 200, "HSE06": 200, "PBEsol": 195}, "elastic_constants_in_r²SCAN_GPa": {"C11": 335, "C12": 164, "C13": 95, "C14": 47, "C24": -47, "C33": 427, "C44": 114, "C56": 47, "C66": 86}, "band_gap_eV": {"r²SCAN": 4.39, "HSE06": 5.46, "PBEsol": 3.94}, "gap_under_pressure_meV_per_GPa": {"r²SCAN": -5.9, "HSE06": -9.1, "PBEsol": -7.3}}, "lowest_form": {"charge": 0, "net_spin_μB": 0, "structure_in_r²SCAN": {"point_group_within_0.1_Å": "1", "in_words": "One Ar lies between the sites, with 4 O at 2.34 to 2.38 Å, 2 La at 2.51 to 2.52 Å and 4 Al at 2.69 to 2.80 Å. The host's other largest moves are La by 0.62 Å, La by 0.61 Å, O by 0.60 Å and O by 0.55 Å.", "nearest_atoms_Å": ["Ar 0.00 0.00 0.00", "O 0.11 1.91 1.36", "O -1.71 -0.97 1.27", "O -0.01 -1.89 -1.44", "O 1.75 0.89 -1.33", "La -1.73 1.02 -1.51", "La 1.82 -1.05 1.38", "Al -1.34 0.78 2.20", "Al -1.34 -2.40 -0.05", "Al 1.42 2.37 -0.05", "Al 1.41 -0.81 -2.28"]}, "Bader_charges_and_volumes_in_r²SCAN": "Ar -0.06 e and 13.7 Å³; the perfect host's Al +2.60 e and 3.0 Å³; the perfect host's La +2.14 e and 16.6 Å³; the perfect host's O -1.58 e and 11.6 Å³", "elastic_dipole_eV": {"r²SCAN": [34.2, 32.5, 40.0, -0.5, 2.5, 2.4], "HSE06": [32.8, 32.4, 41.2, -0.4, 2.8, 3.8], "PBEsol": [30.8, 30.4, 39.7, -0.2, 2.4, 4.5]}, "relaxation_volume_Å3": {"r²SCAN": 28.4, "HSE06": 28.3, "PBEsol": 27.5}}, "saddle": {"charge": 0, "net_spin_μB": 0, "structure_in_r²SCAN": {"point_group_within_0.1_Å": "1", "in_words": "One Ar has 1 O at 2.13 Å, 1 Al at 2.22 Å, 1 O at 2.36 Å, 1 La at 2.45 Å, 1 O at 2.52 Å and 1 La at 2.66 Å, and lies 1.11 Å from a site of O, which in the perfect crystal has 6 neighbours at a mean 2.42 Å. One O lies between the sites, with 1 Al at 1.79 Å, 1 La at 2.10 Å, 1 Ar at 2.13 Å and 1 La at 2.46 Å. The host's other largest moves are O by 0.65 Å, La by 0.63 Å, O by 0.55 Å and Al by 0.37 Å.", "nearest_atoms_Å": ["O -0.03 -0.94 0.51", "Ar 0.03 0.94 -0.51", "Al 0.47 -1.74 -1.01", "La 0.60 -1.54 2.42", "Al 0.58 1.90 1.41", "O -0.88 -2.93 -0.26", "O -0.77 2.94 0.44", "La 0.82 1.85 -2.64", "La -2.32 -0.11 0.18", "O 1.97 2.39 0.15"]}, "Bader_charges_and_volumes_in_r²SCAN": "Ar -0.10 e and 13.5 Å³; O -1.41 e and 10.4 Å³", "elastic_dipole_eV": {"r²SCAN": [29.6, 50.1, 40.8, -0.9, -2.8, 6.3], "HSE06": [29.2, 49.6, 41.0, -0.8, -2.9, 6.5], "PBEsol": [27.9, 45.1, 38.8, -1.0, -2.6, 6.0]}, "relaxation_volume_Å3": {"r²SCAN": 32.1, "HSE06": 31.9, "PBEsol": 30.5}}, "hop": {"largest_moves_between_its_ends": "Ar by (-2.6, 0.2, 0.0) Å and La by (0.9, -0.1, 0.0) Å", "barrier_eV": {"r²SCAN": 1.0, "HSE06": 1.0, "PBEsol": 0.98}, "migration_dipole_eV": {"r²SCAN": [-3.7, 16.8, 0.8, -0.9, -2.8, 6.3], "HSE06": [-3.4, 17.0, -0.2, -0.8, -2.9, 6.5], "PBEsol": [-2.7, 14.5, -0.9, -1.0, -2.6, 6.0]}, "migration_volume_Å3": {"r²SCAN": 3.8, "HSE06": 3.6, "PBEsol": 3.1}, "slopes_of_the_barrier": {"meV_per_%_of_biaxial_strain": {"(0 0 1)": {"r²SCAN": -127, "HSE06": -136, "PBEsol": -122}}, "meV_per_%_of_strain_under_uniaxial_stress": {"[1 0 0]": {"r²SCAN": 125, "HSE06": 124, "PBEsol": 125}, "[1 1 0]": {"r²SCAN": -205, "HSE06": -211, "PBEsol": -197}, "[0 1 0]": {"r²SCAN": -6, "HSE06": -3, "PBEsol": 25}}}, "classical_rates_with_an_assumed_prefactor_of_1e13_per_s": {"at_400_°C": {"log10_of_hops_per_s": {"r²SCAN": 5.5, "HSE06": 5.5, "PBEsol": 5.6}, "factor_at_1_GPa_of_pressure": {"r²SCAN": 0.67, "HSE06": 0.68, "PBEsol": 0.72}, "range_of_the_methods_in_decades": 0.2}}}, "agreement_of_the_methods": "Each of the defect's volumes and slopes has 3 methods. Of the 7 that aren't close to zero, they differ on the sign of 1 (the uniaxial slope for the barrier on [0 1 0]), and their range is a median 7% of the largest size.", "series_in_r²SCAN": {"hydrostatic_pressure": {"volume_change_%": [-1.5, 0.0, 1.5], "pressure_GPa": [3.11, 0.0, -2.89], "lowest_form": {"change_in_formation_energy_meV": [539, 0, -525], "mean_distance_from_Ar_to_its_4_nearest_O_Å": [2.344, 2.359, 2.373]}, "saddle": {"change_in_formation_energy_meV": [613, 0, -594], "mean_distance_from_Ar_to_its_2_nearest_O_Å": [2.231, 2.245, 2.26]}, "barrier_eV": [1.07, 0.996, 0.928]}, "biaxial_strain_on_(0 0 1)": {"strain_%": [-2.0, -1.0, 0.0, 1.0, 2.0], "stress_GPa": [-9.87, -4.75, 0.0, 4.41, 8.51], "volume_change_per_unit_strain": 1.56, "lowest_form": {"change_in_formation_energy_meV": [null, null, 0, -506, -1074], "mean_distance_from_Ar_to_its_4_nearest_O_Å": [null, null, 2.359, 2.405, 2.453]}, "saddle": {"change_in_formation_energy_meV": [null, 612, 0, -618, -1242], "mean_distance_from_Ar_to_its_2_nearest_O_Å": [null, 2.226, 2.245, 2.265, 2.288]}, "barrier_eV": [null, null, 0.996, 0.884, 0.828]}, "uniaxial_stress_along_[1 0 0]_unless_another_is_named": {"strain_%": [-1.0, 0.0, 1.0], "stress_GPa": [-2.92, 0.0, 3.09], "volume_change_per_unit_strain": 0.35, "lowest_form": {"direction": ["[0 1 0]", null, "[1 0 0]"], "change_in_formation_energy_meV": [121, 0, -107], "mean_distance_from_Ar_to_its_4_nearest_O_Å": [2.368, 2.359, 2.36]}, "saddle": {"direction": ["[1 0 0]", null, "[1 1 0]"], "change_in_formation_energy_meV": [32, 0, -272], "mean_distance_from_Ar_to_its_2_nearest_O_Å": [2.245, 2.245, 2.247]}, "barrier_eV": [0.908, 0.996, 0.831]}}, "run_times": ["r²SCAN relaxation and search for lower states of the perfect supercell, in the DFT code (160 atoms): 339 s on 8 vCPUs (AMD EPYC).", "r²SCAN relaxation and search for lower states, in the DFT code (161 atoms): 471 s on 8 vCPUs (AMD EPYC 9755).", "r²SCAN relaxations and searches for lower states under strain of the perfect supercell, in the DFT code, 5 runs (160 atoms): 477 to 950 s each on 8 vCPUs (AMD EPYC).", "r²SCAN relaxations and searches for lower states under strain, in the DFT code (161 atoms): 2,413 s on 8 vCPUs (AMD EPYC 9755).", "r²SCAN saddle search and search for lower states, in the DFT code (161 atoms): 1,073 s on 8 vCPUs (AMD EPYC 9755).", "r²SCAN saddle searches and searches for lower states under strain, in the DFT code (161 atoms): 3,186 s on 8 vCPUs (AMD EPYC 9755).", "HSE06 relaxation and search for lower states of the perfect supercell, in the DFT code (160 atoms): 37 s on one H200.", "HSE06 relaxation and search for lower states, in the DFT code (161 atoms): 52 s on one H100.", "HSE06 saddle search and search for lower states, in the DFT code (161 atoms): 34 s on one H100.", "PBEsol relaxation and search for lower states of the perfect supercell, in the DFT code (160 atoms): 165 s on 8 vCPUs (AMD EPYC).", "PBEsol relaxation and search for lower states, in the DFT code (161 atoms): 284 s on 8 vCPUs (AMD EPYC 9755).", "PBEsol saddle search and search for lower states, in the DFT code (161 atoms): 251 s on 8 vCPUs (AMD EPYC 9755)."]}